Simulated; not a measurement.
{"formula": "ScHf2Zr4", "space_group": "R-3m", "property": "optical response and colour of a metal", "method": {"name": "r²SCAN", "program": "dft", "known_error": "In our tests on 21 metals, its reflectance near 633 nm missed the measured one by 4 percentage points in the median, but by 19 to 28 in copper, TiN and AuAl₂, and in an earlier test by 38 in VN."}, "notes": ["The spectrum is that of independent particles, without local fields or spin–orbit coupling. The free electrons' damping isn't calculated, but taken as 0.1 eV. The transitions between bands are smeared by 0.1 eV, and their lifetimes, which would smooth peaks and dips, are left out.", "A reflectance is a flat surface's at normal incidence, and the colour is that of its mirror reflection in daylight. They and ε are means over polarisations. The film is free-standing and has that mean ε, and the sunlight is AM1.5G. The sphere is far smaller than the wavelength, and a value for a range is a mean over photon energy.", "The lowest plasmon is taken as the first energy at which ε₁ rises through zero with an ε₂ under 2, or under 5 if that zero is sharp. The strongest peak of energy loss can lie far higher. Over 8 eV ε₁ often grazes zero, so the plasmon can be many eV wide, and another zero could have counted. Its energy hasn't been tested against measurement."], "values": {"unscreened_plasma_energy_of_free_electrons_eV": 3.14, "least_unscreened_plasma_energy_over_polarisations_eV": 2.37, "polarisation_of_plasmon_and_onset": "across c", "lowest_plasmon_eV": 16.06, "interband_onset_eV": null, "reflectance_percent": {"450 nm": 59, "550 nm": 61, "633 nm": 59, "650 nm": 58}, "permittivity_at_633_nm": {"ε1": -1.5, "ε2": 27}, "interband_ε2": {"0.5 eV": 62, "0.75 eV": 53, "1 eV": 46, "1.25 eV": 35, "1.5 eV": 30, "2 eV": 26, "3 eV": 15, "5 eV": 7.4}, "plasmonic_quality_−ε1/ε2_at_633_nm": 0.06, "colour_CIELAB": {"L*": 82, "a*": -1, "b*": 1, "C*": 2}, "sunlight_absorbed_by_an_opaque_piece_percent": 39, "daylight_through_a_10_nm_film_percent": 18, "width_of_hyperbolic_range_eV": 0.0, "absorption_of_a_small_sphere_in_water_um2_per_um3": {"400 to 700 nm": 13, "700 to 1350 nm": 4.4}, "mean_interband_ε2_from_800_to_2500_nm": 44}, "structure": {"cell": {"a": 3.232, "c": 54.198}, "sites": [["Sc", "3a", 0, 0, 0], ["Hf", "6c", 0, 0, 0.0958], ["Zr", "6c", 0, 0, 0.1911], ["Zr", "6c", 0, 0, 0.2841]], "relaxed_in": "r²SCAN", "starting_structure": "a calculated one from the Alexandria database"}, "ground_state": {"method": "r²SCAN", "program": "dft", "energy_above_hull_meV_per_atom": 49, "magnetic_order": "none"}, "notes_on_the_results": {"notes": ["The free electrons' plasma energy is 3.14 eV (3.5 across c and 2.4 along c). The plasmon is given for light polarised across c, where the crystal conducts best. That polarisation's ε₁ first rises through zero at 0.54 eV, but with an ε₂ of 50 that is too damped to count as a plasmon. The lowest zero that is sharp, or has little loss, is the plasmon at 16.06 eV.", "For light polarised across c, the ε₂ of the transitions between bands is already over 1 at 0.3 eV, the lowest energy that is looked at, so no onset is given. A clear window, in which it stays under 1 just above the plasmon, is looked for only where the plasmon lies under 5 eV.", "At 633 nm, by axis, ε is 6.1 + 24i across c and −17 + 34i along c. Depending on the polarisation, it reflects 53% across c and 71% along c, a contrast of 18 points.", "The absorption of a small sphere of it in water has no strong, clear peak between 0.5 and 5 eV, but rises to 73 μm² per μm³ by 5 eV. The sphere's plasmon needs ε₁ near −3.5 and a small ε₂.", "From 1.23 eV to 2.34 eV, ε₁ is negative for one polarisation and positive for another, and that is the widest of several such stretches. But to count as hyperbolic it has to be larger in size than ε₂ in both, and no such range is 0.05 eV wide. Within that stretch it comes nearest at 1.92 eV, where ε is 6.1 + 23i across c and −15 + 36i along c."]}, "run_times": {"this_property": ["r²SCAN single point with independent-particle optics (7 atoms, 338 k-points, 169-point k-mesh for the optics, 141 bands, k·p interpolation between the k-points): 63 s on 4 vCPUs (AMD EPYC)."]}}